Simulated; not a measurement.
{"material": "amorphous As₄₀Ge₂₀Te₄₀", "family": "infrared chalcogenide glasses", "design": {"base": "Te", "second": "Ge", "second_percent": 20, "third": "As", "third_percent": 40, "fourth": null, "fourth_percent": 0}, "nominal_atomic_percent": {"As": 40.0, "Ge": 20.0, "Te": 40.0}, "method": "One cell of this glass, which learned potentials quenched from the melt and DFT then relaxed. One cell's values scatter about the glass's. The melts were cooled under a load, which was chosen to bring six trial glasses near their measured densities. So fast a quench leaves more disorder than a real glass has, and the composition may really crystallise or unmix. VASP then calculated the cells in r²SCAN+rVV10 at one k-point, without spin. A cell counts as relaxed if no force is over 0.15 eV/Å. A learned potential proposes how the ions follow a strain or a field, and directions in which it slides are pinned. That can leave one cell's modulus a fifth too high. The moduli are Voigt's averages, an upper bound. Neighbours are counted within 0.4 Å of the sum of their covalent radii but not across four-membered rings, and their means are over the atoms. The mean bond length averages each kind of bond's median. The formation energy is from the elements' crystals and molecules, whose runs had their own cutoff and k-meshes, with no correction. The electrons' responses are plain r²SCAN's. The spectrum is of independent electrons on a finer mesh, with the empty bands raised by HSE06's shift. Tauc's line is fitted where α is 100,000 to 400,000 per cm. The index is at 1550 nm, from that spectrum alone. The index leaves out the defects' absorption, below the Tauc gap or under 0.25 eV in r²SCAN. A nearly gapless cell's index can be a fifth from the others'.", "check_against_measurements": {"summary": "Against measurements on chalcogenide films and glasses, this method's mean error, and its root-mean-square error in a change, were: density 3% low and 4% (32 cases, and 1 with no value); Young's modulus 14% low and 20% (32 cases); index 7% high and 11% (18 cases); dielectric constant κ 4% high and 24% (8 cases, and 2 with no value); Tauc gap 22% low and 29% (27 cases). Over amorphous materials of all sorts, they were 1% high and 2% for 50 bond lengths, and 1% high and 13% for 53 coordination numbers. Between like materials the Tauc gap did no better than predicting no change. There were too few cases to judge dielectric constant κ. No formation energy or thermal conductivity was compared.", "properties": {"density": {"bar": "met", "least_change_taken_as_resolved": "10%"}, "Young's modulus": {"bar": "missed, with an error in a change of 20%, against a bar of 13% and 44% for predicting no change", "least_change_taken_as_resolved": "22%"}, "refractive index": {"bar": "missed, with an error in a change of 11%, against a bar of 3.5% and 22% for predicting no change", "least_change_taken_as_resolved": "13%"}, "mean bond length": {"bar": "missed, with an error in a change of 2.7% among films, against a bar of 2% and 22% for predicting no change", "least_change_taken_as_resolved": "4%"}, "mean coordination number": {"bar": "missed, with an error in a change of 13% (15% among films), against a bar of 10% and 69% for predicting no change", "least_change_taken_as_resolved": "17%"}}, "failed": {"Tauc gap, between like materials": "an error in a change of 29%, against a bar of 9% and 24% for predicting no change"}}, "atoms_in_the_cell": {"As": 40, "Ge": 20, "Te": 40}, "density_g_per_cm3": 5.197, "youngs_modulus_gpa": 24.447, "mean_coordination": 2.82, "mean_bond_length_angstrom": 2.583, "formation_energy_ev_per_atom": 0.079, "static_dielectric_constant": 18.431, "refractive_index": 4.17, "tauc_gap_ev": 0.69, "bulk_modulus_gpa": 19.323, "shear_modulus_gpa": 9.482, "electronic_dielectric_constant": 13.54, "hse06_gap_between_levels_at_gamma_ev": 0.812, "failures": [], "structure_from_the_learned_potential": {"cubic_cell_side_angstrom": 14.484, "positions_angstrom": {"As": [[1.988, 6.18, 3.247], [1.653, 8.931, 10.781], [7.919, 0.449, 8.712], [2.445, 11.921, 13.37], [13.382, 12.781, 5.482], [6.914, 12.666, 9.101], [3.498, 14.176, 7.637], [8.537, 6.349, 9.139], [8.806, 10.645, 2.623], [13.108, 2.181, 4.137], [13.488, 11.513, 1.004], [4.145, 8.102, 13.99], [4.718, 13.617, 9.75], [11.3, 7.282, 11.396], [2.752, 1.976, 4.1], [6.851, 10.161, 14.078], [7.859, 12.736, 11.424], [12.146, 4.174, 8.833], [0.73, 0.861, 0.77], [9.416, 8.941, 11.393], [13.08, 2.734, 10.603], [11.889, 4.854, 13.581], [1.203, 12.09, 2.011], [8.872, 11.439, 0.269], [6.644, 14.305, 2.442], [7.824, 7.294, 4.321], [2.617, 5.757, 5.598], [0.914, 3.294, 0.843], [0.639, 4.685, 6.668], [5.935, 13.39, 12.874], [11.665, 3.039, 0.753], [2.232, 3.716, 8.298], [10.312, 3.584, 12.184], [12.073, 13.266, 1.97], [2.654, 11.245, 10.984], [7.156, 2.421, 14.391], [8.934, 0.454, 10.978], [0.925, 13.307, 4.167], [4.422, 2.823, 5.712], [13.943, 0.253, 2.83]], "Ge": [[3.887, 8.199, 11.556], [0.695, 2.178, 9.413], [8.489, 4.362, 13.658], [4.539, 10.866, 3.543], [11.952, 10.686, 9.781], [13.485, 3.708, 2.25], [9.482, 3.704, 6.197], [0.279, 11.291, 6.919], [10.252, 7.258, 7.564], [0.703, 2.546, 5.432], [5.816, 1.35, 12.526], [8.089, 12.737, 3.703], [6.009, 6.192, 5.699], [10.406, 5.209, 10.326], [7.365, 9.188, 5.816], [7.504, 13.479, 0.306], [2.237, 9.622, 14.28], [6.448, 9.984, 2.053], [2.559, 3.868, 2.528], [8.358, 8.294, 13.543]], "Te": [[4.568, 5.998, 10.32], [12.906, 1.006, 14.0], [0.049, 0.766, 7.303], [14.019, 4.719, 12.038], [1.804, 9.558, 2.372], [9.922, 14.102, 4.926], [9.261, 0.858, 0.009], [14.401, 8.858, 6.053], [5.127, 10.322, 10.772], [10.721, 2.185, 7.866], [5.744, 1.629, 9.79], [8.434, 2.116, 4.36], [5.565, 0.44, 6.122], [2.917, 11.686, 6.741], [12.394, 8.004, 9.095], [1.848, 5.774, 9.799], [3.374, 2.287, 12.894], [5.841, 8.351, 7.682], [4.472, 4.375, 0.77], [1.921, 0.565, 11.037], [14.367, 12.455, 13.072], [14.277, 11.826, 9.452], [0.305, 8.436, 12.961], [10.11, 7.725, 0.926], [10.979, 5.751, 5.54], [11.175, 10.67, 12.284], [2.708, 8.232, 6.534], [6.484, 11.68, 5.499], [7.384, 4.605, 7.546], [13.831, 6.181, 3.0], [10.414, 12.238, 8.339], [9.172, 5.22, 1.593], [2.523, 6.045, 14.059], [6.919, 6.24, 12.792], [4.256, 13.257, 2.36], [5.919, 7.466, 2.564], [9.849, 9.617, 6.54], [6.027, 3.896, 3.933], [11.323, 14.132, 10.273], [12.111, 11.236, 3.778]]}}, "structure_relaxed_by_dft": {"cubic_cell_side_angstrom": 14.506, "positions_angstrom": {"As": [[1.882, 6.221, 3.241], [1.725, 9.08, 10.747], [7.921, 0.604, 8.685], [2.623, 11.943, 13.574], [13.367, 12.719, 5.556], [7.021, 12.775, 9.004], [3.425, 14.14, 7.6], [8.82, 6.428, 8.836], [8.825, 10.622, 2.525], [12.942, 2.195, 4.192], [13.57, 11.572, 0.947], [4.222, 8.119, 13.952], [4.787, 13.654, 9.661], [11.339, 7.299, 11.578], [2.567, 1.979, 4.118], [6.822, 10.131, 14.033], [7.913, 12.789, 11.352], [12.141, 4.281, 8.851], [0.624, 0.93, 0.821], [9.507, 8.972, 11.402], [13.044, 2.731, 10.591], [11.756, 4.848, 13.63], [1.228, 12.115, 2.063], [8.853, 11.41, 0.186], [6.706, 14.311, 2.343], [7.798, 7.248, 4.283], [2.584, 5.737, 5.576], [0.775, 3.361, 0.904], [0.486, 4.818, 6.603], [5.93, 13.414, 12.763], [11.566, 3.013, 0.777], [2.094, 3.872, 8.252], [10.237, 3.598, 12.137], [12.031, 13.21, 1.976], [2.748, 11.37, 11.148], [7.106, 2.41, 14.371], [9.019, 0.485, 10.929], [0.838, 13.362, 4.205], [4.31, 2.755, 5.724], [13.832, 0.27, 2.881]], "Ge": [[3.938, 8.252, 11.493], [0.669, 2.263, 9.422], [8.411, 4.366, 13.601], [4.615, 10.923, 3.584], [12.205, 10.648, 9.994], [13.36, 3.747, 2.314], [9.266, 3.535, 6.151], [0.333, 11.299, 6.992], [10.94, 6.788, 7.323], [0.538, 2.625, 5.451], [5.795, 1.367, 12.476], [8.169, 12.727, 3.639], [5.962, 6.237, 5.818], [10.416, 5.317, 10.35], [7.678, 9.128, 5.873], [7.477, 13.442, 0.195], [2.261, 9.599, 14.334], [6.441, 10.031, 2.005], [2.443, 3.894, 2.577], [8.364, 8.281, 13.51]], "Te": [[4.529, 6.013, 10.242], [12.894, 1.027, 13.983], [14.447, 0.861, 7.332], [13.953, 4.609, 12.173], [1.831, 9.578, 2.441], [10.012, 14.107, 4.856], [9.21, 0.866, 14.402], [14.392, 8.818, 6.325], [5.136, 10.384, 10.605], [10.672, 2.276, 7.934], [5.674, 1.685, 9.72], [8.231, 1.885, 4.373], [5.505, 0.407, 6.122], [2.975, 11.703, 6.62], [12.753, 8.143, 9.497], [1.792, 5.681, 10.079], [3.362, 2.274, 12.985], [5.984, 8.451, 7.675], [4.464, 4.348, 0.919], [2.036, 0.677, 10.983], [0.066, 12.646, 13.181], [14.401, 11.996, 9.512], [0.32, 8.597, 12.867], [10.057, 7.646, 0.904], [10.593, 5.371, 4.995], [11.173, 10.755, 12.417], [2.696, 8.144, 6.641], [6.645, 11.598, 5.453], [7.362, 4.591, 7.655], [13.75, 6.18, 3.203], [10.551, 11.88, 8.351], [9.043, 5.165, 1.535], [2.645, 6.041, 14.045], [6.932, 6.261, 12.651], [4.294, 13.434, 2.546], [5.697, 7.611, 2.76], [10.257, 9.326, 6.502], [5.928, 3.836, 3.96], [11.337, 14.081, 10.117], [12.162, 11.208, 3.774]]}}, "run_times": ["melt and quench on a learned NEP in LAMMPS, and an anneal on PET-MAD-S 1.6, 6 runs (100 atoms): 776 to 1,273 s each on 4 vCPUs (AMD EPYC, Intel Xeon).", "r²SCAN+rVV10 relaxation in VASP, 6 runs (100 atoms): 326 to 850 s each on 16 vCPUs (AMD EPYC, Intel Xeon).", "r²SCAN response to a field in VASP, 4 runs (100 atoms): 1,393 to 4,771 s each on 16 vCPUs (AMD EPYC, Intel Xeon).", "r²SCAN+rVV10 force constants in VASP, 4 runs (100 atoms): 413 to 790 s each on 16 vCPUs (AMD EPYC).", "r²SCAN+rVV10 elastic constants in VASP, 6 runs (100 atoms): 723 to 913 s each on 16 vCPUs (AMD EPYC, Intel Xeon).", "HSE06 levels in VASP, 4 runs (100 atoms): 193 to 271 s each on 16 vCPUs (AMD EPYC).", "r²SCAN optical spectrum in VASP, 4 runs (100 atoms): 346 to 412 s each on 16 vCPUs (AMD EPYC, Intel Xeon)."]}